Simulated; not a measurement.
{"formula": "Sr2LaOsO6", "space_group": "P2_1/c", "property": "relaxed structure and formation energy", "method": {"name": "r²SCAN", "program": "dft", "known_error": "On oxides and halides in our tests, it missed measured formation enthalpies by 0.07 eV per atom and volumes by 1% on average. Its competing phases and elements may have used any of our builds. Put on one zero, their energies agreed within 0.13 meV per atom in nine of ten, but about one magnetic run in fifty ended in another state."}, "notes": ["A learned potential took the relaxation's first steps, and DFT finished it. No distortion of lower symmetry was looked for, except any that an order of spins or orbitals brings, so the crystal may be unstable against one.", "The values with spin–orbit coupling rest on a further run, with no atom moved and the spins started along c. All the others leave it out.", "The hull is built from a list of measured and predicted phases of these elements, in the same method. Most of those were relaxed by a learned potential and then loosely by DFT, which in a few left the potential's cell as it was.", "In our tests the cohesive energies of 22 transition metals missed by 0.4 eV per atom on average, and a compound carries its elements' errors in proportion.", "A label such as O1 counts that element's sites, in the structure's order.", "Our list of phases has no other structure of this formula, so none was compared.", "With spin–orbit coupling a gap in r²SCAN is usually too narrow, so it needn't be nearer the real one than the gap without.", "The magnetic orders were compared without spin–orbit coupling, which is strong on Os, and can change which is lowest.", "r²SCAN can choose the wrong magnetic order, or give one to a crystal that really has none."], "caution": "Some of these results are doubtful; see the notes after them.", "structure": {"cell": {"a": 5.87, "b": 6.017, "c": 10.167, "beta": 124.53}, "sites": [["Sr", "4e", 0.2638, 0.0467, 0.75], ["La", "2a", 0, 0, 0], ["Os", "2d", 0.5, 0, 0.5], ["O", "4e", 0.1819, 0.0343, 0.2757], ["O", "4e", 0.2773, 0.6857, 0.0467], ["O", "4e", 0.375, 0.2309, 0.0543]], "relaxed_in": "r²SCAN", "before_relaxation": {"source": "a calculated one from the Open Quantum Materials Database", "space_group": "P2_1/c", "cell": {"a": 5.865, "b": 6.013, "c": 10.156, "beta": 124.63}, "sites": [["Sr", "4e", 0.2632, 0.0466, 0.7499], ["La", "2a", 0, 0, 0], ["Os", "2d", 0.5, 0, 0.5], ["O", "4e", 0.1781, 0.0356, 0.274], ["O", "4e", 0.2759, 0.6875, 0.0472], ["O", "4e", 0.3744, 0.2291, 0.0551]]}}, "values": {"formation_energy_eV_per_atom": -2.655, "energy_above_hull_meV_per_atom": 6, "cohesive_energy_eV_per_atom": 5.92, "band_gap_eV": 1.15, "gap_is_direct": false, "least_direct_gap_eV": 1.33, "density_g_per_cm3": 6.74, "volume_Å3_per_atom": 14.79, "magnetic_order": "antiferromagnetic", "kind_of_order_is_decided_in_this_method": true, "net_moment_μB_per_formula_unit": 0.0, "formation_energy_with_spin_orbit_eV_per_atom": -2.657, "band_gap_with_spin_orbit_eV": 1.02, "dimensions_of_bonding": 3, "is_polar": false, "nearest_neighbours_Å": {"Os–O": 1.97, "La–O": 2.36, "Sr–O": 2.53}, "neighbours": {"Sr": "8 O at 2.53 to 3.00 Å [1 more O at 3.44 Å]", "La": "6 O (2 at 2.36, 2 at 2.38 and 2 at 2.39 Å) [LaO₆ octahedron, angles 86 to 94°]", "Os": "6 O (2 at 1.97 and 4 at 1.98 Å) [OsO₆ octahedron]", "O1": "1 Os at 1.98 Å, 1 La at 2.38 Å and 2 Sr at 2.53 and 2.61 Å", "O2": "1 Os at 1.97 Å, 1 La at 2.36 Å and 3 Sr (1 at 2.53, 1 at 2.79 and 1 at 3.00 Å)", "O3": "1 Os at 1.98 Å, 1 La at 2.39 Å and 3 Sr (1 at 2.54, 1 at 2.77 and 1 at 2.99 Å)"}, "shortest_distances_of_other_pairs_Å": {"Sr–Os": 3.44, "Sr–La": 3.44}, "lowest_mixture_of_other_formulas": [{"formula": "Sr3OsO6", "space_group": "P-1", "share_of_atoms": 0.667, "formation_energy_eV_per_atom": -2.449, "structure_is_by_analogy": true}, {"formula": "La2OsO5", "space_group": "I4/m", "share_of_atoms": 0.2, "formation_energy_eV_per_atom": -2.839, "structure_is_by_analogy": true}, {"formula": "La2O3", "space_group": "P-3m1", "share_of_atoms": 0.125, "formation_energy_eV_per_atom": -3.683, "structure_is_from": "the Materials Project"}, {"formula": "Os", "share_of_atoms": 0.008}], "energy_above_that_mixture_meV_per_atom": 6}, "notes_on_the_results": {"notes": ["Through its 8 O, Sr shares faces with 1 La and 1 Os, edges with 4 Sr, 2 La and 2 Os, and corners with 6 Sr, 1 La and 1 Os. Through its 6 O, La shares faces with 2 Sr, edges with 4 Sr, and corners with 2 Sr and 6 Os. Through its 6 O, Os shares faces with 2 Sr, edges with 4 Sr, and corners with 2 Sr and 6 La.", "The formation energy is relative to fcc Sr (ferromagnetic in r²SCAN, unlike the real metal; the moments lower that metal by about 8 meV per Sr atom), double hcp La, hcp Os and O₂ molecules.", "The relaxed crystal is itself among the listed phases, one built by analogy with a form of Sr₂YOsO₆.", "The band gap is indirect, from the zone-boundary point k = (0.5, 0.5, 0) to the zone-boundary point k = (0, 0, 0.5). The least direct gap lies at the zone-boundary point k = (0, 0, 0.5). Here k is in the reciprocal axes of the conventional cell.", "Without a U, the gap in r²SCAN of a compound with moments on an open d shell can be several times too narrow."]}, "run_times": {"relaxation_and_ground_state": ["The learned potential PET-MAD, first guess at the structure, which DFT may not use (20 atoms): 22 s on 4 vCPUs (AMD EPYC).", "r²SCAN single point, 3 runs (20 atoms, 36 k-points): from 21 s (light settings) to 34 s (spin-polarised, light settings) on 4 vCPUs (Intel Xeon), summing to 87 s.", "r²SCAN single point, 13 runs (spin-polarised): from 4 s (20 atoms, 48 k-points, light settings) to 40 s (20 atoms, 140 k-points) on 16 vCPUs, summing to 4.1 min.", "r²SCAN relaxation (20 atoms, 72 k-points, spin-polarised, 5 steps): 33 s on 16 vCPUs (Intel Xeon).", "r²SCAN single point with band energies, 3 runs (20 atoms, spin-polarised): from 29 s (24 k-points, bands at 13 k-points) to 81 s (140 k-points, bands at 147 k-points) on 16 vCPUs (Intel Xeon), summing to 2.6 min.", "r²SCAN+SOC single point with band energies, 2 runs (20 atoms, 24 k-points): 12 s (with a search for the band edges over many further k-points) and 46 s (bands at 13 k-points) on 16 vCPUs.", "Together these used 2.3 vCPU-hours."]}}